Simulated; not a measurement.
{"formula": "Li4Mn3TaS8", "space_group": "R-3m", "property": "magnetic ground state among collinear orders", "method": {"name": "r²SCAN", "program": "dft", "known_error": "On metals of V to Ni other than oxides and halides in our tests, it told rightly whether a magnet has a net moment or is an antiferromagnet in 82 of 96, made strong magnets' net moments 14% too large on average, and gave moments to 13 of 22 that have no magnetic order. Its competing phases and elements may have used any of our builds. Put on one zero, their energies agreed within 0.13 meV per atom in nine of ten, but about one magnetic run in fifty ended in another state."}, "notes": ["The moments are spins alone, and a site's is that within a sphere whose radius is about 0.4 of its atom's shortest bond.", "A label such as S2 counts that element's sites, in the structure's order.", "The values with spin–orbit coupling rest on a further run, with no atom moved and the spins started along c. All the others leave it out.", "The polarisation is averaged over about 0.1 eV.", "Moments that are too large can reverse the polarisation's sign, as they do in iron.", "In our tests r²SCAN made most magnetic metals' net moments too large, a few by over half. A weak moment can be several times too large, and even a large one may not be real.", "Without a U, r²SCAN can turn an insulating sulfide or selenide with moments into a metal, as r²SCAN did GaV₄S₈ in our tests, though most such metals had no gap in HSE06 either."], "caution": "Some of these results are doubtful; see the notes after them.", "structure": {"cell": {"a": 7.234, "c": 17.951}, "sites": [["Li", "3a", 0, 0, 0], ["Li", "9e", 0.5, 0, 0], ["Mn", "9d", 0.5, 0, 0.5], ["Ta", "3b", 0, 0, 0.5], ["S", "6c", 0, 0, 0.2398], ["S", "18h", 0.1604, 0.8396, 0.5794]], "relaxed_in": "r²SCAN", "starting_structure": "a calculated one from the Alexandria database"}, "values": {"magnetic_order": "ferrimagnetic", "kind_of_order_is_decided_in_this_method": false, "net_moment_μB_per_formula_unit": 4.6, "magnetisation_T": 0.2, "site_moments_μB": {"Mn": [4.1, -4.09], "Ta": 0.07, "S2": [0.04, -0.01]}, "spin_polarisation_at_fermi_level_percent": 32, "with_spin_orbit": {"sizes_of_spin_moments_μB": {"Mn": 4.09}, "net_spin_moment_μB_per_formula_unit": 4.61}, "without_it_on_the_same_k_points": {"sizes_of_spin_moments_μB": {"Mn": 4.1}, "net_spin_moment_μB_per_formula_unit": 4.61}, "list_of_orders": [{"order": "the ground state's order (spins opposed in 2/3 of the Mn–Mn pairs at 3.62 Å, 2/3 at 6.26 Å and 2/3 at 6.34 Å)", "energy_meV_per_magnetic_atom": -1.6}, {"order": "parallel spins", "energy_meV_per_magnetic_atom": 0}, {"order": "spins opposed in 2/3 of the Mn–Mn pairs at 3.62 Å, 2/3 at 6.26 Å and 1/3 at 6.34 Å", "energy_meV_per_magnetic_atom": 5.3}, {"order": "spins opposed in none of the Mn–Mn pairs at 3.62 Å, none at 6.26 Å and half at 6.34 Å", "energy_meV_per_magnetic_atom": 10.1}]}, "ground_state": {"method": "r²SCAN", "program": "dft", "energy_above_hull_meV_per_atom": 35}, "notes_on_the_results": {"notes": ["By their coarse meshes of k-points, the list's energies can be several meV off.", "The magnetic order is undecided, since the lowest states are too close to rank with confidence. One of them has a net moment of 14.0 μB per formula unit, and the values are for another. Spins are opposed in 2/3 of the Mn–Mn pairs at 3.62 Å.", "This is the lowest state found from eight collinear starts. The list's distances and energies, per Mn, are from rougher runs with fewer k-points, on the structure relaxed from parallel spins. With the full k-points, and relaxed only where that promised a gain, this state lies 0.9 meV per Mn below parallel spins. Relaxing this order promised next to no gain, so its structure is the one to which the parallel start relaxed. The list leaves out further states, from +22 up."]}}